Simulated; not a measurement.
{"formula": "C26H48N2O4", "space_group": "P-1", "property": "Bader charges", "method": {"name": "r²SCAN+rVV10, with Bader's analysis of the density", "program": "our DFT code", "known_error": "In our tests on over 100 crystals, our DFT code's and VASP's mean charges of an element differed by 0.01 e in the median, and by about 0.3 e at most, in perchlorates, where our DFT code's match a calculation with all the electrons."}, "notes": ["Sites are numbered by element in the order of the structure's list, and are given only where an element's atoms differ by 0.05 e or more.", "A Bader charge is not an oxidation state: in a salt it's usually smaller, and in an alloy it also counts how the atoms share the space.", "Our own script averages the atoms' charges, and gives any maximum of the density on a bond between two like atoms of a non-metal or metalloid to those atoms.", "The remaining notes are on the crystal's structure and ground state.", "In a crystal of molecules, the gap in r²SCAN+rVV10 was typically 35 to 45% narrower than by G₀W₀ in our tests."], "structure": {"cell": {"a": 5.388, "b": 6.745, "c": 17.845, "alpha": 92.46, "beta": 90.58, "gamma": 104.77}, "sites": [["C", "2i", 0.0339, 0.1729, 0.364], ["C", "2i", 0.0501, 0.3996, 0.3798], ["C", "2i", 0.1092, 0.0288, 0.125], ["C", "2i", 0.186, 0.9353, 0.6893], ["C", "2i", 0.2021, 0.1623, 0.7043], ["C", "2i", 0.2757, 0.5056, 0.4315], ["C", "2i", 0.3014, 0.7341, 0.4458], ["C", "2i", 0.3301, 0.3829, 0.1827], ["C", "2i", 0.3216, 0.5911, 0.9763], ["C", "2i", 0.3319, 0.1593, 0.1705], ["C", "2i", 0.4225, 0.2713, 0.7575], ["C", "2i", 0.4341, 0.4976, 0.7719], ["C", "2i", 0.4567, 0.2978, 0.9859], ["H", "2i", 0.0321, 0.2473, 0.9149], ["H", "2i", 0.0145, 0.0943, 0.4171], ["H", "2i", 0.0206, 0.1795, 0.7277], ["H", "2i", 0.0652, 0.4779, 0.3268], ["H", "2i", 0.1295, 0.5843, 0.5953], ["H", "2i", 0.1283, 0.7613, 0.4711], ["H", "2i", 0.1557, 0.3934, 0.2118], ["H", "2i", 0.1672, 0.8582, 0.7426], ["H", "2i", 0.2165, 0.1574, 0.3408], ["H", "2i", 0.179, 0.6654, 0.9561], ["H", "2i", 0.2217, 0.2391, 0.6509], ["H", "2i", 0.2566, 0.4292, 0.4848], ["H", "2i", 0.2597, 0.5118, 0.8007], ["H", "2i", 0.3198, 0.4525, 0.1289], ["H", "2i", 0.3301, 0.8148, 0.3935], ["H", "2i", 0.3337, 0.0868, 0.2242], ["H", "2i", 0.3675, 0.9187, 0.6656], ["H", "2i", 0.3949, 0.7432, 0.2659], ["H", "2i", 0.4053, 0.1948, 0.8109], ["H", "2i", 0.4529, 0.4826, 0.4071], ["H", "2i", 0.4178, 0.134, 0.9731], ["H", "2i", 0.4299, 0.5695, 0.7181], ["H", "2i", 0.4636, 0.8047, 0.4837], ["H", "2i", 0.5089, 0.1438, 0.1437], ["O", "2i", 0.067, 0.9093, 0.9006], ["O", "2i", 0.1237, 0.8362, 0.1156], ["N", "2i", 0.28, 0.3892, 0.9625]], "relaxed_in": "r²SCAN+rVV10", "starting_structure": "a measured one from the Crystallography Open Database"}, "values": {"mean_charges_e": {"C": 0.23, "H": 0.03, "O": -1.25, "N": -1.31}, "charges_of_unlike_sites_e": {"C1": 0.03, "C2": 0.03, "C3": 1.65, "C4": 0.03, "C5": 0.03, "C6": 0.04, "C7": -0.01, "C8": 0.04, "C9": 0.54, "C10": -0.01, "C11": 0.03, "C12": 0.03, "C13": 0.56, "H1": 0.63, "H2": -0.01, "H3": -0.01, "H4": -0.01, "H5": -0.01, "H6": 0.0, "H7": 0.0, "H8": 0.0, "H9": -0.02, "H10": 0.15, "H11": -0.01, "H12": -0.01, "H13": -0.01, "H14": 0.0, "H15": 0.0, "H16": 0.04, "H17": -0.02, "H18": -0.02, "H19": 0.01, "H20": -0.02, "H21": 0.12, "H22": -0.01, "H23": 0.0, "H24": 0.06}, "mean_basin_volumes_Å3": {"C": 8.2, "H": 6.5, "O": 17.7, "N": 14.0}}, "ground_state": {"method": "r²SCAN+rVV10", "program": "our DFT code", "energy_above_hull_meV_per_atom": 82, "magnetic_order": "none"}, "notes_on_the_results": {"notes": ["The remaining notes are on the crystal's structure and ground state.", "Its volume ends 9% smaller than in the measured structure from which it began. The calculation leaves out thermal and zero-point expansion."]}, "run_times": {"this_property": ["Our DFT code, r²SCAN+rVV10 single point with Bader charges (80 atoms, 70 k-points): 46 s on 16 vCPUs (AMD EPYC)."]}}